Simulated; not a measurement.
{"material": "amorphous SiO₂/largely crystalline HfO₂ with an oxide layer of Gd, at 10.9×10¹⁴ cations/cm²", "family": "thinner and thicker dipole layers between amorphous silica and largely crystalline hafnia", "design": {"dopant": "Gd", "codopant": null, "share": 50, "cations": 12}, "added_cations_1e14_per_cm2": {"Gd": 10.88}, "method": "Learned potentials made this structure. NEP89 quenched the two films, and PET-MAD relaxed them, and then, with every mass set to 25 u, melted the middle of the stack at 5000 K, held it at 3200 K for 4.5 ps, cooled it to 1400 K in 9 ps and then to 100 K, and relaxed it. r²SCAN in VASP at 420 eV (PAW, Γ point, dipole correction) then relaxed it for up to 12 steps, towards 0.12 eV/Å. Atoms tagged 0 stayed where the potentials put them, and those tagged 2 moved as one body. A threshold shift is the vacuum step of a blank, which is the same stack with a layer of HfO₂, less this stack's. The learned potential is poor for open 4f shells, so it melted Y in place of Gd, and only the DFT relaxation tells the two apart. There Gd is trivalent, with its 4f electrons held in the core, so their levels are left out of the gap. Our DFT code has no PAW file of Eu, Gd or Yb with 4f in the core, so VASP calculated these cells. The undoped ones are our DFT code's. The blank's layer has as many cations as this one. What HSE06 adds to the blank is taken from a blank with eight. No cell was tested for whether bonds still join the silica to the hafnia.", "check_against_measurements": "At this dose the method failed its check. With La, Al and Y, mean shifts from the blank were 0.37 V off, where predicting no shift gives 0.29, though the three came out in the measured order. From the stack with no layer, which wasn't the check's zero, they were 0.20 V off. The measured values were interpolated or scaled from other doses, and the other elements and quantities are unchecked at this one. Measured with Gd alone, in other stacks: about −0.35 V from a cap of unknown dose, though +0.11 V without the gate's silicon overlayer (Caraveo-Frescas et al., Applied Physics Letters, 2012).", "limits": "There is no silicon channel, gate metal or fixed charge, and the layer was put at the interface by hand. The potentials have no explicit long-range electrostatics. PET-MAD's energies favour large dipoles more than r²SCAN's do, so it probably exaggerates differences between layers. The slab's free faces can set its gap. The melt's height is fixed by an assumed volume for each oxide, which the added thickness mostly repeats.", "note": "This is one small glass. Its step scatters from glass to glass by 0.6 to 1.2 V, depending on the layer, so only the mean of many is a prediction. A state's shares are of its weight inside VASP's PAW spheres, and another division would give other shares.", "zero_of_the_shifts": "The blank only adds HfO₂ to HfO₂, which should shift nothing, yet its vacuum step lies 0.41 ± 0.05 V from that of the stack with no layer, for an unknown cause. So the zero of these shifts is unsure by about that much, and those from the blank were mostly more negative than the measured ones.", "threshold_shift_of_all_cells_V": {"mean": -0.701, "standard_error": 0.078, "cells": 128, "mean_from_the_stack_with_no_layer": -0.291}, "r2SCAN": {"vacuum_step_hafnia_less_silica_eV": -0.195, "slab_gap_eV": 4.203, "highest_filled_state_shares": {"O": 0.95, "Si": 0.0, "Hf": 0.05, "Gd": 0.0}, "lowest_empty_state_shares": {"O": 0.22, "Si": 0.03, "Hf": 0.55, "Gd": 0.21}, "threshold_shift_V": -1.743, "largest_force_left_eV_per_angstrom": 0.078, "dopants": {"Gd": {"effective_coordination_number": 5.36, "oxygen_bond_angstrom": 2.299, "share_of_its_oxygens_on_Si": 0.28, "share_of_its_oxygens_on_Hf": 0.58}}, "Si_O_Si_bridges": 44, "oxygens_on_one_Si": 8, "O_O_bonds": 0}, "structure_from_the_learned_potentials": {"cell_angstrom": [10.5, 10.5, 31.0], "elements": "O O Si O O O O Si O O O Si O O O Si O Si Si O O O O O O O Si O Si Si O O O Si O O Si O Si O Si O O O O Si O O Si O Si O O O O Si O O Si O O Si Si O O Si Si O Si Si O O O Hf O Hf O Hf Hf Hf Hf Hf O O O O O Hf O O O O O O O Hf O Hf O Hf O Hf O O Hf O Hf O Hf O O O Hf O O O O Hf O O O O O Hf O Hf Hf O O O Hf O Hf O O O O Hf O Hf O O O O Gd O O O O O Gd O O Gd O Gd Gd Gd O O Gd O O Gd O O O Gd O O Gd Gd O Gd", "tags": "011101100111100111110100110110010101000001100110000011000111101100001101111222121222221211121211222122211122121111222122121211211211111122222121111111111111111111111111111111", "positions_angstrom": [[8.967, 6.445, 8.493], [10.398, 9.134, 13.394], [1.576, 2.965, 12.15], [5.231, 6.546, 10.148], [9.405, 0.626, 8.379], [8.684, 3.859, 14.406], [9.071, 5.097, 10.623], [9.169, 3.607, 6.624], [5.308, 5.463, 5.665], [7.394, 0.498, 13.342], [9.423, 6.753, 12.633], [8.378, 6.259, 11.542], [5.51, 6.21, 15.883], [7.286, 8.563, 8.257], [1.901, 3.538, 7.906], [1.784, 9.27, 11.09], [1.079, 7.84, 11.45], [2.025, 4.334, 9.302], [9.767, 10.29, 9.759], [2.946, 9.328, 9.972], [4.008, 9.13, 7.746], [3.591, 4.75, 9.472], [6.119, 5.39, 8.098], [0.86, 5.498, 9.166], [4.984, 10.247, 11.714], [8.704, 0.063, 10.936], [3.455, 10.267, 8.741], [8.759, 2.412, 12.116], [4.34, 9.165, 12.744], [6.698, 5.622, 6.546], [3.082, 10.198, 5.584], [0.732, 10.351, 10.467], [2.336, 0.606, 7.917], [0.269, 7.648, 12.889], [7.866, 4.524, 6.199], [2.685, 9.451, 12.53], [9.377, 0.523, 6.752], [7.292, 7.122, 6.19], [1.704, 3.716, 6.303], [3.676, 7.601, 5.45], [1.979, 0.696, 6.323], [4.771, 9.418, 14.26], [6.949, 5.911, 12.299], [3.804, 6.419, 7.63], [4.608, 0.813, 9.264], [4.401, 3.416, 12.627], [6.65, 1.535, 10.898], [8.884, 2.026, 6.3], [8.414, 7.812, 9.167], [9.402, 3.874, 8.209], [4.685, 5.792, 8.821], [0.396, 0.261, 6.175], [1.634, 3.458, 10.608], [5.434, 2.946, 13.774], [2.661, 4.949, 5.74], [9.754, 5.168, 9.114], [0.123, 4.007, 5.942], [1.506, 1.428, 12.397], [7.855, 1.067, 11.895], [4.707, 4.975, 12.272], [7.846, 7.489, 10.628], [7.172, 8.71, 6.623], [9.531, 2.868, 13.452], [4.295, 2.351, 11.413], [8.358, 9.813, 6.254], [4.127, 9.036, 6.129], [3.829, 6.07, 6.047], [2.122, 2.226, 5.747], [5.421, 6.318, 11.732], [5.121, 1.082, 10.798], [5.762, 9.239, 5.957], [9.703, 8.75, 9.277], [8.615, 3.088, 18.661], [2.653, 3.16, 20.195], [4.761, 6.887, 20.901], [3.788, 9.55, 24.015], [0.286, 5.669, 25.495], [2.035, 1.714, 25.118], [7.785, 5.113, 18.22], [7.283, 4.306, 24.025], [5.632, 4.682, 21.099], [2.036, 6.966, 25.123], [9.026, 5.716, 23.543], [7.288, 8.114, 25.55], [9.024, 0.466, 23.532], [0.286, 8.112, 25.546], [3.172, 1.19, 15.06], [0.286, 4.303, 24.02], [7.017, 9.89, 21.854], [3.496, 3.426, 18.454], [8.815, 1.484, 20.79], [5.539, 8.436, 23.734], [2.719, 6.183, 19.187], [2.035, 5.715, 23.54], [2.429, 9.181, 19.924], [0.674, 5.935, 18.633], [7.283, 2.861, 25.548], [7.285, 9.552, 24.015], [9.032, 3.19, 23.731], [9.874, 3.137, 20.375], [9.035, 8.436, 23.731], [0.285, 9.551, 24.016], [7.28, 0.419, 25.489], [8.763, 9.884, 19.226], [9.357, 6.163, 21.512], [0.328, 9.684, 21.837], [9.031, 1.716, 25.117], [5.534, 3.19, 23.734], [4.001, 10.353, 18.559], [5.537, 5.718, 23.541], [0.389, 9.55, 15.916], [0.772, 6.738, 20.806], [2.941, 2.288, 16.745], [3.591, 1.251, 20.358], [3.787, 0.416, 25.488], [2.037, 3.187, 23.728], [0.286, 2.859, 25.54], [8.919, 10.047, 21.201], [5.533, 0.467, 23.53], [3.786, 8.111, 25.545], [7.468, 4.884, 21.809], [2.036, 8.436, 23.731], [8.375, 7.818, 21.042], [5.537, 6.965, 25.128], [4.755, 8.598, 18.041], [2.074, 0.144, 21.4], [5.534, 1.712, 25.118], [10.429, 4.301, 21.9], [0.217, 7.802, 18.094], [0.278, 0.419, 25.488], [5.446, 0.792, 21.44], [7.234, 3.962, 16.643], [2.758, 7.321, 20.726], [1.172, 3.079, 16.087], [3.652, 4.202, 21.618], [3.87, 9.821, 21.968], [7.282, 5.669, 25.505], [9.034, 6.967, 25.127], [3.782, 2.859, 25.547], [3.786, 4.303, 24.022], [2.033, 0.464, 23.535], [9.271, 5.299, 19.708], [3.786, 5.669, 25.497], [5.836, 10.426, 19.628], [4.07, 5.43, 17.51], [2.825, 3.618, 13.048], [5.934, 4.916, 19.164], [8.35, 8.055, 15.5], [1.028, 6.777, 14.051], [6.908, 10.406, 16.272], [0.264, 10.0, 18.0], [1.8, 5.899, 16.786], [0.966, 3.889, 19.269], [8.774, 10.179, 15.035], [4.786, 7.632, 12.405], [1.895, 4.78, 14.911], [9.52, 3.09, 16.47], [6.366, 8.132, 16.437], [5.893, 2.632, 21.032], [9.295, 0.969, 17.038], [10.334, 7.349, 15.972], [9.969, 1.597, 14.384], [3.737, 4.008, 15.853], [7.565, 1.043, 18.356], [1.115, 1.845, 20.8], [9.654, 5.362, 17.136], [0.377, 3.732, 13.003], [6.537, 4.669, 14.775], [7.242, 7.091, 18.213], [2.188, 0.672, 17.916], [1.41, 0.222, 14.178], [5.395, 0.866, 14.972], [4.74, 1.154, 17.232], [6.408, 8.126, 19.984]]}, "structure_after_r2SCAN": {"cell_angstrom": [10.5, 10.5, 31.0], "elements": "O O Si O O O O Si O O O Si O O O Si O Si Si O O O O O O O Si O Si Si O O O Si O O Si O Si O Si O O O O Si O O Si O Si O O O O Si O O Si O O Si Si O O Si Si O Si Si O O O Hf O Hf O Hf Hf Hf Hf Hf O O O O O Hf O O O O O O O Hf O Hf O Hf O Hf O O Hf O Hf O Hf O O O Hf O O O O Hf O O O O O Hf O Hf Hf O O O Hf O Hf O O O O Hf O Hf O O O O Gd O O O O O Gd O O Gd O Gd Gd Gd O O Gd O O Gd O O O Gd O O Gd Gd O Gd", "tags": "011101100111100111110100110110010101000001100110000011000111101100001101111222121222221211121211222122211122121111222122121211211211111122222121111111111111111111111111111111", "positions_angstrom": [[8.967, 6.445, 8.493], [10.35, 9.245, 13.338], [1.504, 3.05, 12.102], [5.201, 6.621, 10.106], [9.405, 0.626, 8.379], [8.557, 4.057, 14.265], [9.053, 5.126, 10.623], [9.169, 3.607, 6.624], [5.308, 5.463, 5.665], [7.333, 0.678, 13.248], [9.4, 6.832, 12.604], [8.354, 6.287, 11.541], [5.298, 6.53, 15.704], [7.286, 8.563, 8.257], [1.901, 3.538, 7.906], [1.784, 9.341, 11.082], [1.054, 7.919, 11.392], [2.026, 4.345, 9.288], [9.768, 10.314, 9.761], [2.965, 9.351, 9.985], [4.008, 9.13, 7.746], [3.59, 4.762, 9.47], [6.119, 5.39, 8.098], [0.86, 5.498, 9.166], [4.885, 10.537, 11.823], [8.724, 0.131, 10.938], [3.455, 10.267, 8.741], [8.739, 2.542, 12.006], [4.31, 9.332, 12.754], [6.698, 5.622, 6.546], [3.082, 10.198, 5.584], [0.749, 10.407, 10.418], [2.336, 0.606, 7.917], [0.226, 7.774, 12.815], [7.866, 4.524, 6.199], [2.655, 9.52, 12.53], [9.377, 0.523, 6.752], [7.292, 7.122, 6.19], [1.704, 3.716, 6.303], [3.676, 7.601, 5.45], [1.979, 0.696, 6.323], [4.722, 9.557, 14.284], [6.897, 5.978, 12.271], [3.804, 6.419, 7.63], [4.608, 0.813, 9.264], [4.346, 3.601, 12.491], [6.667, 1.596, 10.756], [8.884, 2.026, 6.3], [8.414, 7.812, 9.167], [9.402, 3.874, 8.209], [4.685, 5.792, 8.821], [0.396, 0.261, 6.175], [1.589, 3.461, 10.548], [5.384, 3.108, 13.61], [2.661, 4.949, 5.74], [9.754, 5.168, 9.114], [0.123, 4.007, 5.942], [1.434, 1.511, 12.331], [7.847, 1.192, 11.807], [4.583, 5.209, 12.276], [7.813, 7.503, 10.611], [7.172, 8.71, 6.623], [9.451, 3.066, 13.358], [4.345, 2.601, 11.218], [8.358, 9.813, 6.254], [4.127, 9.036, 6.129], [3.829, 6.07, 6.047], [2.122, 2.226, 5.747], [5.399, 6.481, 11.697], [5.112, 1.237, 10.752], [5.762, 9.239, 5.957], [9.69, 8.764, 9.305], [8.482, 3.477, 18.549], [2.474, 3.533, 20.076], [4.559, 7.248, 20.751], [3.598, 10.029, 23.856], [0.097, 6.148, 25.336], [1.846, 2.193, 24.96], [7.655, 5.458, 18.087], [7.094, 4.785, 23.866], [5.458, 5.05, 20.967], [1.847, 7.445, 24.964], [8.837, 6.195, 23.384], [7.099, 8.593, 25.391], [8.834, 0.944, 23.373], [0.096, 8.591, 25.387], [3.098, 1.432, 14.992], [0.096, 4.782, 23.862], [6.838, 10.334, 21.728], [3.331, 3.771, 18.347], [8.687, 1.793, 20.539], [5.349, 8.915, 23.575], [2.533, 6.533, 19.091], [1.845, 6.194, 23.381], [2.252, 9.542, 19.802], [0.531, 6.249, 18.516], [7.094, 3.34, 25.389], [7.096, 10.031, 23.856], [8.843, 3.669, 23.572], [9.708, 3.499, 20.253], [8.846, 8.915, 23.572], [0.095, 10.03, 23.858], [7.091, 0.898, 25.33], [8.484, 10.142, 19.119], [9.194, 6.543, 21.361], [0.144, 10.11, 21.687], [8.842, 2.194, 24.958], [5.345, 3.668, 23.575], [3.838, 10.65, 18.464], [5.348, 6.197, 23.383], [0.249, 9.824, 15.885], [0.592, 7.111, 20.682], [2.89, 2.58, 16.664], [3.395, 1.654, 20.24], [3.598, 0.895, 25.329], [1.848, 3.665, 23.57], [0.097, 3.338, 25.382], [8.722, 10.37, 21.07], [5.344, 0.945, 23.371], [3.597, 8.59, 25.387], [7.282, 5.276, 21.676], [1.847, 8.915, 23.572], [8.211, 8.201, 20.945], [5.348, 7.444, 24.969], [4.562, 8.915, 17.898], [1.888, 0.545, 21.263], [5.344, 2.191, 24.959], [10.247, 4.704, 21.755], [0.05, 8.084, 17.978], [0.088, 0.898, 25.329], [5.249, 1.181, 21.303], [7.099, 4.272, 16.553], [2.569, 7.668, 20.623], [1.144, 3.37, 15.983], [3.472, 4.6, 21.469], [3.688, 10.257, 21.825], [7.093, 6.148, 25.346], [8.845, 7.445, 24.968], [3.593, 3.337, 25.389], [3.596, 4.782, 23.863], [1.843, 0.942, 23.376], [9.096, 5.676, 19.576], [3.596, 6.147, 25.338], [5.61, 10.752, 19.53], [3.959, 5.793, 17.436], [2.779, 3.707, 12.929], [5.807, 5.311, 19.059], [8.197, 8.327, 15.348], [1.027, 6.964, 13.973], [6.803, 10.739, 16.205], [0.124, 10.288, 17.99], [1.69, 6.149, 16.695], [0.78, 4.228, 19.13], [8.662, 10.47, 15.003], [4.854, 7.857, 12.319], [1.916, 5.032, 14.785], [9.454, 3.404, 16.383], [6.175, 8.456, 16.239], [5.709, 3.009, 20.849], [9.184, 1.284, 17.002], [10.204, 7.608, 15.827], [9.916, 1.831, 14.319], [3.779, 4.247, 15.736], [7.394, 1.423, 18.293], [0.935, 2.24, 20.674], [9.512, 5.685, 17.017], [0.323, 3.884, 12.901], [6.308, 4.903, 14.697], [7.084, 7.413, 18.026], [2.066, 1.012, 17.798], [1.342, 0.396, 14.185], [5.297, 1.129, 14.865], [4.633, 1.461, 17.169], [6.26, 8.473, 19.81]]}, "run_times": ["melt and quench of 2 cells with the learned potential PET-MAD, 64 runs (174 atoms): 2,160 to 6,438 s each on 4 vCPUs (AMD EPYC, Intel Xeon).", "r²SCAN relaxation in VASP, 128 runs (174 atoms): 1,332 to 7,507 s each on 16 vCPUs (AMD EPYC, Intel Xeon).", "HSE06 single point in VASP, 4 runs (174 atoms): 1,498 to 1,744 s each on 16 vCPUs (AMD EPYC)."]}